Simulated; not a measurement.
{"series": "Core levels after adsorption of trimethylsilyl compounds, Me3SiX, on bare α-Al₂O₃(0001)", "what_changes": "the group X", "about": "These values are gathered from the members' own records, and the series may have further members that aren't given here. A pair of members is compared in the methods that have both. The methods disagree on it if two put it in opposite orders, each by more than any stated margin, and it's otherwise too close to tell if one is within that margin. Signs are counted likewise. A percentage is null where the mean size is within the margin. Agreement between methods doesn't show that they're right.", "quantities": [{"quantity": "Si 2p3/2 binding energy from the clean face's vacuum level, in eV", "methods_and_checks": ["Plane-wave PAW DFT in VASP 6.6.1, as the difference of total energies with and without a core hole, corrected on a surface for the hole's periodic images. Each functional takes the same structure, which r²SCAN+rVV10 in our DFT code relaxed, mostly from a learned potential's proposal. Each element's binding energies are tied to one measured line, so the functionals' agreement on their size shows little, and it's their changes between members that test them. The runs have a frozen core, and on our test molecules r²SCAN's 2p shifts of Al, Si, P and S were on average 6 to 7% larger than all-electron PySCF's, by up to 0.6 eV, and some metals' were off by as large a share or more. A small shift whose initial- and final-state parts nearly cancel can be off by a larger one. A member with unlike atoms of an element gives the sort that its note names. Unless the quantity names an element, that atom can be of another element from one member to the next, as the one that binds comes first. Outside metals each face has its own zero, its vacuum level, so a change of binding energy between faces includes that of their potentials, and spectra wouldn't show it as it stands. Members can differ in their site and coverage, and their own records have the known errors."], "members": [{"member": "SiHMe3", "note": "2p3/2 of Si in SiHMe3, bonded to H and 3 C; its sort is unchecked against measurements", "r²SCAN": 106.33, "HSE06": 106.38, "PBEsol": 106.29}, {"member": "SiMe3Cl", "note": "2p3/2 of Si in SiMe3Cl, bonded to 3 C and Cl; its sort is unchecked against measurements", "r²SCAN": 107.04, "HSE06": 107.09, "PBEsol": 106.97}, {"member": "SiMe3(OMe)", "note": "2p3/2 of Si in SiMe3(OMe), bonded to O and 3 C; its sort is unchecked against measurements", "r²SCAN": 106.78, "HSE06": 106.82, "PBEsol": 106.73}, {"member": "SiMe3(NMe2)", "note": "2p3/2 of Si in SiMe3(NMe2), bonded to N and 3 C; its sort is unchecked against measurements", "r²SCAN": 106.2, "HSE06": 106.24, "PBEsol": 106.17}, {"member": "SiMe3(NHSiMe3)", "note": "2p3/2 of Si in SiMe3(NHSiMe3), bonded to N and 3 C; its sort is unchecked against measurements", "r²SCAN": 106.28, "HSE06": 106.3, "PBEsol": 106.24}], "agreement": {"margin": 0.1, "all methods": {"on_each_member's_sign": {"agree": 5, "disagree": 0}, "on_each_pair's_order": {"agree": 8, "disagree": 0, "too_close_to_tell": 2}}, "HSE06 against r²SCAN": {"on_each_member's_sign": {"agree": 5, "disagree": 0}, "on_each_pair's_order": {"agree": 8, "disagree": 0, "too_close_to_tell": 2}, "mean_difference": 0.04, "mean_absolute_difference_as_percent_of_the_mean_size": 0.0, "mean_absolute_difference_in_changes_between_members_as_percent_of_their_mean_size": 3.2}, "PBEsol against r²SCAN": {"on_each_member's_sign": {"agree": 5, "disagree": 0}, "on_each_pair's_order": {"agree": 8, "disagree": 0, "too_close_to_tell": 2}, "mean_difference": -0.046, "mean_absolute_difference_as_percent_of_the_mean_size": 0.0, "mean_absolute_difference_in_changes_between_members_as_percent_of_their_mean_size": 4.1}}}, {"quantity": "shift of the named atom's line from the free molecule's, in eV", "methods_and_checks": ["Plane-wave PAW DFT in VASP 6.6.1, as the difference of total energies with and without a core hole, corrected on a surface for the hole's periodic images. Each functional takes the same structure, which r²SCAN+rVV10 in our DFT code relaxed, mostly from a learned potential's proposal. Each element's binding energies are tied to one measured line, so the functionals' agreement on their size shows little, and it's their changes between members that test them. The runs have a frozen core, and on our test molecules r²SCAN's 2p shifts of Al, Si, P and S were on average 6 to 7% larger than all-electron PySCF's, by up to 0.6 eV, and some metals' were off by as large a share or more. A small shift whose initial- and final-state parts nearly cancel can be off by a larger one. A member with unlike atoms of an element gives the sort that its note names. Unless the quantity names an element, that atom can be of another element from one member to the next, as the one that binds comes first. Outside metals each face has its own zero, its vacuum level, so a change of binding energy between faces includes that of their potentials, and spectra wouldn't show it as it stands. Members can differ in their site and coverage, and their own records have the known errors."], "members": [{"member": "SiHMe3", "note": "2p3/2 of Si in SiHMe3, bonded to H and 3 C; counted from free SiHMe3's Si bonded to H and 3 C; its sort is unchecked against measurements", "r²SCAN": 0.37, "HSE06": 0.4, "PBEsol": 0.29}, {"member": "SiMe3Cl", "note": "2p3/2 of Si in SiMe3Cl, bonded to 3 C and Cl; counted from free SiMe3Cl's Si bonded to 3 C and Cl; its sort is unchecked against measurements", "r²SCAN": 0.12, "HSE06": 0.14, "PBEsol": 0.08}, {"member": "SiMe3(OMe)", "note": "2p3/2 of Si in SiMe3(OMe), bonded to O and 3 C; counted from free SiMe3(OMe)'s Si bonded to O and 3 C; its sort is unchecked against measurements", "r²SCAN": 0.47, "HSE06": 0.48, "PBEsol": 0.42}, {"member": "SiMe3(NMe2)", "note": "2p3/2 of Si in SiMe3(NMe2), bonded to N and 3 C; counted from free SiMe3(NMe2)'s Si bonded to N and 3 C; its sort is unchecked against measurements", "r²SCAN": 0.35, "HSE06": 0.36, "PBEsol": 0.32}, {"member": "SiMe3(NHSiMe3)", "note": "2p3/2 of Si in SiMe3(NHSiMe3), bonded to N and 3 C; counted from free SiMe3(NHSiMe3)'s Si bonded to N and 3 C; its sort is unchecked against measurements", "r²SCAN": 0.38, "HSE06": 0.39, "PBEsol": 0.35}], "agreement": {"margin": 0.1, "all methods": {"on_each_member's_sign": {"agree": 4, "disagree": 0, "too_close_to_tell": 1}, "on_each_pair's_order": {"agree": 4, "disagree": 0, "too_close_to_tell": 6}}, "HSE06 against r²SCAN": {"on_each_member's_sign": {"agree": 5, "disagree": 0}, "on_each_pair's_order": {"agree": 5, "disagree": 0, "too_close_to_tell": 5}, "mean_difference": 0.016, "mean_absolute_difference_as_percent_of_the_mean_size": 4.7, "mean_absolute_difference_in_changes_between_members_as_percent_of_their_mean_size": 6.8}, "PBEsol against r²SCAN": {"on_each_member's_sign": {"agree": 4, "disagree": 0, "too_close_to_tell": 1}, "on_each_pair's_order": {"agree": 4, "disagree": 0, "too_close_to_tell": 6}, "mean_difference": -0.046, "mean_absolute_difference_as_percent_of_the_mean_size": 13.6, "mean_absolute_difference_in_changes_between_members_as_percent_of_their_mean_size": 16.4}}}, {"quantity": "C 1s binding energy from the clean face's vacuum level, in eV", "methods_and_checks": ["Plane-wave PAW DFT in VASP 6.6.1, as the difference of total energies with and without a core hole, corrected on a surface for the hole's periodic images. Each functional takes the same structure, which r²SCAN+rVV10 in our DFT code relaxed, mostly from a learned potential's proposal. Each element's binding energies are tied to one measured line, so the functionals' agreement on their size shows little, and it's their changes between members that test them. The runs have a frozen core, and on our test molecules r²SCAN's 2p shifts of Al, Si, P and S were on average 6 to 7% larger than all-electron PySCF's, by up to 0.6 eV, and some metals' were off by as large a share or more. A small shift whose initial- and final-state parts nearly cancel can be off by a larger one. A member with unlike atoms of an element gives the sort that its note names. Unless the quantity names an element, that atom can be of another element from one member to the next, as the one that binds comes first. Outside metals each face has its own zero, its vacuum level, so a change of binding energy between faces includes that of their potentials, and spectra wouldn't show it as it stands. Members can differ in their site and coverage, and their own records have the known errors."], "members": [{"member": "SiHMe3", "note": "1s of C in SiHMe3, bonded to 3 H and Si; its sort is unchecked against measurements", "r²SCAN": 289.61, "HSE06": 289.63, "PBEsol": 289.62}, {"member": "SiMe3Cl", "note": "1s of C in SiMe3Cl, bonded to 3 H and Si; its sort is unchecked against measurements", "r²SCAN": 289.76, "HSE06": 289.79, "PBEsol": 289.77}, {"member": "SiMe3(OMe)", "note": "1s of C in SiMe3(OMe), bonded to 3 H and O; its sort is unchecked against measurements", "r²SCAN": 292.21, "HSE06": 292.25, "PBEsol": 292.09}, {"member": "SiMe3(NMe2)", "note": "1s of C in SiMe3(NMe2), bonded to 3 H and N; its sort is unchecked against measurements", "r²SCAN": 291.05, "HSE06": 291.08, "PBEsol": 291.0}, {"member": "SiMe3(NHSiMe3)", "note": "1s of C in SiMe3(NHSiMe3), bonded to 3 H and Si; its sort is unchecked against measurements", "r²SCAN": 289.26, "HSE06": 289.28, "PBEsol": 289.29}], "agreement": {"margin": 0.1, "all methods": {"on_each_member's_sign": {"agree": 5, "disagree": 0}, "on_each_pair's_order": {"agree": 10, "disagree": 0}}, "HSE06 against r²SCAN": {"on_each_member's_sign": {"agree": 5, "disagree": 0}, "on_each_pair's_order": {"agree": 10, "disagree": 0}, "mean_difference": 0.028, "mean_absolute_difference_as_percent_of_the_mean_size": 0.0, "mean_absolute_difference_in_changes_between_members_as_percent_of_their_mean_size": 0.7}, "PBEsol against r²SCAN": {"on_each_member's_sign": {"agree": 5, "disagree": 0}, "on_each_pair's_order": {"agree": 10, "disagree": 0}, "mean_difference": -0.024, "mean_absolute_difference_as_percent_of_the_mean_size": 0.0, "mean_absolute_difference_in_changes_between_members_as_percent_of_their_mean_size": 4.9}}}, {"quantity": "shift from the substrate's own line, of a surface atom that the species has changed, in eV", "methods_and_checks": ["Plane-wave PAW DFT in VASP 6.6.1, as the difference of total energies with and without a core hole, corrected on a surface for the hole's periodic images. Each functional takes the same structure, which r²SCAN+rVV10 in our DFT code relaxed, mostly from a learned potential's proposal. Each element's binding energies are tied to one measured line, so the functionals' agreement on their size shows little, and it's their changes between members that test them. The runs have a frozen core, and on our test molecules r²SCAN's 2p shifts of Al, Si, P and S were on average 6 to 7% larger than all-electron PySCF's, by up to 0.6 eV, and some metals' were off by as large a share or more. A small shift whose initial- and final-state parts nearly cancel can be off by a larger one. A member with unlike atoms of an element gives the sort that its note names. Unless the quantity names an element, that atom can be of another element from one member to the next, as the one that binds comes first. Outside metals each face has its own zero, its vacuum level, so a change of binding energy between faces includes that of their potentials, and spectra wouldn't show it as it stands. Members can differ in their site and coverage, and their own records have the known errors."], "members": [{"member": "SiHMe3", "note": "2p3/2 of surface Al bonded to 3 O and H; its sort is unchecked against measurements", "r²SCAN": -0.14, "HSE06": -0.06, "PBEsol": -0.05}, {"member": "SiMe3Cl", "note": "2p3/2 of surface Al bonded to 3 O, and to Cl of the species; its sort is unchecked against measurements", "r²SCAN": -0.03, "HSE06": 0.03, "PBEsol": 0.05}, {"member": "SiMe3(OMe)", "note": "2p3/2 of surface Al bonded to 3 O, and to O of the species; its sort is unchecked against measurements", "r²SCAN": -0.25, "HSE06": -0.2, "PBEsol": -0.14}, {"member": "SiMe3(NMe2)", "note": "2p3/2 of surface Al bonded to 3 O, and to N of the species; its sort is unchecked against measurements", "r²SCAN": -0.55, "HSE06": -0.5, "PBEsol": -0.44}, {"member": "SiMe3(NHSiMe3)", "note": "2p3/2 of surface Al bonded to 3 O, and to N of the species; its sort is unchecked against measurements", "r²SCAN": -0.31, "HSE06": -0.25, "PBEsol": -0.21}], "agreement": {"margin": 0.1, "all methods": {"on_each_member's_sign": {"agree": 3, "disagree": 0, "too_close_to_tell": 2}, "on_each_pair's_order": {"agree": 7, "disagree": 0, "too_close_to_tell": 3}}, "HSE06 against r²SCAN": {"on_each_member's_sign": {"agree": 3, "disagree": 0, "too_close_to_tell": 2}, "on_each_pair's_order": {"agree": 8, "disagree": 0, "too_close_to_tell": 2}, "mean_difference": 0.06, "mean_absolute_difference_as_percent_of_the_mean_size": 23.4, "mean_absolute_difference_in_changes_between_members_as_percent_of_their_mean_size": 5.8}, "PBEsol against r²SCAN": {"on_each_member's_sign": {"agree": 3, "disagree": 0, "too_close_to_tell": 2}, "on_each_pair's_order": {"agree": 7, "disagree": 0, "too_close_to_tell": 3}, "mean_difference": 0.098, "mean_absolute_difference_as_percent_of_the_mean_size": 38.3, "mean_absolute_difference_in_changes_between_members_as_percent_of_their_mean_size": 6.6}}}, {"quantity": "N 1s binding energy from the clean face's vacuum level, in eV", "methods_and_checks": ["Plane-wave PAW DFT in VASP 6.6.1, as the difference of total energies with and without a core hole, corrected on a surface for the hole's periodic images. Each functional takes the same structure, which r²SCAN+rVV10 in our DFT code relaxed, mostly from a learned potential's proposal. Each element's binding energies are tied to one measured line, so the functionals' agreement on their size shows little, and it's their changes between members that test them. The runs have a frozen core, and on our test molecules r²SCAN's 2p shifts of Al, Si, P and S were on average 6 to 7% larger than all-electron PySCF's, by up to 0.6 eV, and some metals' were off by as large a share or more. A small shift whose initial- and final-state parts nearly cancel can be off by a larger one. A member with unlike atoms of an element gives the sort that its note names. Unless the quantity names an element, that atom can be of another element from one member to the next, as the one that binds comes first. Outside metals each face has its own zero, its vacuum level, so a change of binding energy between faces includes that of their potentials, and spectra wouldn't show it as it stands. Members can differ in their site and coverage, and their own records have the known errors."], "members": [{"member": "SiMe3(NMe2)", "note": "1s of N in SiMe3(NMe2), bonded to 2 C and Si, and to Al of the surface; its sort is unchecked against measurements", "r²SCAN": 404.9, "HSE06": 404.97, "PBEsol": 405.02}, {"member": "SiMe3(NHSiMe3)", "note": "1s of N in SiMe3(NHSiMe3), bonded to H and 2 Si, and to Al of the surface; its sort is unchecked against measurements", "r²SCAN": 404.38, "HSE06": 404.42, "PBEsol": 404.41}], "agreement": {"margin": 0.1, "all methods": {"on_each_member's_sign": {"agree": 2, "disagree": 0}, "on_each_pair's_order": {"agree": 1, "disagree": 0}}, "HSE06 against r²SCAN": {"on_each_member's_sign": {"agree": 2, "disagree": 0}, "on_each_pair's_order": {"agree": 1, "disagree": 0}, "mean_difference": 0.055, "mean_absolute_difference_as_percent_of_the_mean_size": 0.0, "mean_absolute_difference_in_changes_between_members_as_percent_of_their_mean_size": 5.8}, "PBEsol against r²SCAN": {"on_each_member's_sign": {"agree": 2, "disagree": 0}, "on_each_pair's_order": {"agree": 1, "disagree": 0}, "mean_difference": 0.075, "mean_absolute_difference_as_percent_of_the_mean_size": 0.0, "mean_absolute_difference_in_changes_between_members_as_percent_of_their_mean_size": 17.3}}}]}